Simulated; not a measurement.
{"formula": "Hf2TiNi2Pd2As4", "space_group": "Pm", "property": "relaxed structure and formation energy", "method": {"name": "r²SCAN", "program": "dft", "known_error": "On compounds other than oxides and halides in our tests, it missed measured formation enthalpies by 0.06 eV per atom and volumes by 1.6% on average. Its competing phases and elements may have used any of our builds. Put on one zero, their energies agreed within 0.13 meV per atom in nine of ten, but about one magnetic run in fifty ended in another state."}, "notes": ["A learned potential took the relaxation's first steps, and DFT finished it. No distortion of lower symmetry was looked for, except any that an order of spins or orbitals brings, so the crystal may be unstable against one.", "The values with spin–orbit coupling rest on a further run, with no atom moved. All the others leave it out.", "The hull is built from a list of measured and predicted phases of these elements, in the same method. Most of those were relaxed by a learned potential and then loosely by DFT, which in a few left the potential's cell as it was.", "In our tests the cohesive energies of 22 transition metals missed by 0.4 eV per atom on average, and a compound carries its elements' errors in proportion.", "A label such as Hf1 counts that element's sites, in the structure's order.", "The formation energy is relative to hcp Hf, ω-Ti (lower in r²SCAN than its usual form), ferromagnetic fcc Ni, fcc Pd (ferromagnetic in r²SCAN, unlike the real metal; the moments lower that metal by about 10 meV per Pd atom) and black As (not its usual form).", "Our list of phases has no other structure of this formula, so none was compared."], "caution": "Some of these results are doubtful; see the notes after them.", "values": {"formation_energy_eV_per_atom": -0.812, "energy_above_hull_meV_per_atom": 0, "cohesive_energy_eV_per_atom": 5.03, "band_gap_eV": 0.0, "states_at_fermi_level_per_eV_per_atom": 0.11, "unenhanced_sommerfeld_coefficient_mJ_per_K2_per_mol_of_atoms": 0.26, "density_g_per_cm3": 9.52, "volume_Å3_per_atom": 16.4, "magnetic_order": "none", "formation_energy_with_spin_orbit_eV_per_atom": -0.81, "band_gap_with_spin_orbit_eV": 0.0, "states_at_fermi_level_with_spin_orbit_per_eV_per_atom": 0.11, "dimensions_of_bonding": 3, "is_polar": true, "nearest_neighbours_Å": {"Ni–As": 2.36, "Pd–As": 2.48, "Ti–As": 2.49, "Hf–As": 2.69}, "neighbours": {"Hf1": "5 As (2 at 2.71, 1 at 2.83 and 2 at 2.87 Å), 3 Ni (1 at 2.72 and 2 at 2.82 Å), 3 Pd (2 at 2.89 and 1 at 3.22 Å), 2 Ti at 3.29 and 3.40 Å and 2 Hf at 3.47 Å [1 more As at 3.53 Å]", "Hf2": "5 As (2 at 2.69, 2 at 2.83 and 1 at 2.84 Å), 3 Ni (1 at 2.72 and 2 at 2.84 Å), 3 Pd (2 at 2.92 and 1 at 3.13 Å) and 2 Hf at 3.47 Å [1 more As at 3.49 Å]", "Ti": "5 As (1 at 2.49, 2 at 2.64 and 2 at 2.68 Å), 3 Pd (2 at 2.93 and 1 at 2.97 Å), 3 Ni (1 at 3.11 and 2 at 3.12 Å) and 2 Hf at 3.29 and 3.40 Å", "Ni1": "4 As (2 at 2.36, 1 at 2.37 and 1 at 2.48 Å), 2 Ni at 2.59 Å, 3 Hf (1 at 2.72 and 2 at 2.84 Å) and 1 Ti at 3.11 Å [NiAs₄ tetrahedron, angles 103 to 116°]", "Ni2": "4 As (1 at 2.38, 2 at 2.40 and 1 at 2.45 Å), 2 Ni at 2.59 Å, 3 Hf (1 at 2.72 and 2 at 2.82 Å) and 2 Ti at 3.12 Å [NiAs₄ tetrahedron, angles 105 to 115°]", "Pd1": "4 As (1 at 2.48, 2 at 2.57 and 1 at 2.60 Å), 2 Pd at 2.89 Å, 3 Hf (2 at 2.92 and 1 at 3.22 Å) and 1 Ti at 2.97 Å", "Pd2": "4 As (2 at 2.53, 1 at 2.58 and 1 at 2.65 Å), 2 Pd at 2.89 Å, 3 Hf (2 at 2.89 and 1 at 3.13 Å) and 2 Ti at 2.93 Å", "As1": "3 Ni (2 at 2.40 and 1 at 2.48 Å), 1 Pd at 2.48 Å, 1 Ti at 2.49 Å and 2 Hf at 2.83 Å", "As2": "1 Ni at 2.37 Å, 3 Pd (2 at 2.53 and 1 at 2.60 Å) and 3 Hf (2 at 2.69 and 1 at 2.83 Å)", "As3": "1 Ni at 2.38 Å, 3 Pd (2 at 2.57 and 1 at 2.65 Å), 2 Ti at 2.68 Å and 3 Hf (2 at 2.71 and 1 at 2.84 Å)", "As4": "3 Ni (2 at 2.36 and 1 at 2.45 Å), 1 Pd at 2.58 Å, 2 Ti at 2.64 Å and 2 Hf at 2.87 Å"}, "shortest_distances_of_other_pairs_Å": {"Ti–Ti": 3.81}, "lowest_mixture_of_other_formulas": [{"formula": "Hf3Pd4As4", "space_group": "Pm", "share_of_atoms": 0.43, "formation_energy_eV_per_atom": -0.847, "structure_is_from": "OQMD"}, {"formula": "Ti3Ni4As4", "space_group": "Pm", "share_of_atoms": 0.333, "formation_energy_eV_per_atom": -0.76, "structure_is_from": "OQMD"}, {"formula": "Hf3Ni3As4", "space_group": "I-43d", "share_of_atoms": 0.199, "formation_energy_eV_per_atom": -0.851, "structure_is_from": "Alexandria"}, {"formula": "HfPd5As", "space_group": "P4/mmm", "share_of_atoms": 0.034, "formation_energy_eV_per_atom": -0.684, "structure_is_from": "Alexandria"}, {"formula": "NiPd2As2", "space_group": "Ibam", "share_of_atoms": 0.004, "formation_energy_eV_per_atom": -0.381, "structure_is_by_analogy": true}], "energy_above_that_mixture_meV_per_atom": 0}, "structure": {"cell": {"a": 6.434, "b": 3.811, "c": 7.36, "beta": 90.62}, "sites": [["Hf", "1a", 0, 0, 0], ["Hf", "1b", 0.0766, 0.5, 0.6119], ["Ti", "1a", 0.5107, 0, 0.1254], ["Ni", "1a", 0.9154, 0, 0.3606], ["Ni", "1b", 0.1549, 0.5, 0.2498], ["Pd", "1a", 0.3935, 0, 0.7338], ["Pd", "1b", 0.6944, 0.5, 0.871], ["As", "1a", 0.2982, 0, 0.4061], ["As", "1a", 0.7874, 0, 0.6613], ["As", "1b", 0.2931, 0.5, 0.9508], ["As", "1b", 0.7757, 0.5, 0.2146]], "relaxed_in": "r²SCAN", "before_relaxation": {"source": "a calculated one from the Open Quantum Materials Database", "space_group": "Pm", "cell": {"a": 6.425, "b": 3.839, "c": 7.422, "beta": 90.51}, "sites": [["Hf", "1a", 0, 0, 0], ["Hf", "1b", 0.077, 0.5, 0.6142], ["Ti", "1a", 0.5117, 0, 0.1266], ["Ni", "1a", 0.9168, 0, 0.362], ["Ni", "1b", 0.1615, 0.5, 0.2521], ["Pd", "1a", 0.3916, 0, 0.7371], ["Pd", "1b", 0.6941, 0.5, 0.8713], ["As", "1a", 0.3047, 0, 0.4097], ["As", "1a", 0.7849, 0, 0.6615], ["As", "1b", 0.2941, 0.5, 0.9527], ["As", "1b", 0.7759, 0.5, 0.216]]}}, "notes_on_the_results": {"notes": ["The states at the Fermi level are averaged over about 0.1 eV. Its bands overlap so little that this average may be what gives it most of them, so they and the Sommerfeld coefficient are only rough.", "Through its 5 As, Hf1 shares edges with 4 Hf, 2 Ti, 3 Ni and 3 Pd, and corners with 4 Ti, 3 Ni and 5 Pd. Through its 5 As, Hf2 shares edges with 4 Hf, 3 Ni and 3 Pd, and corners with 4 Ti, 3 Ni and 5 Pd. Through its 5 As, Ti shares edges with 2 Hf, 2 Ti, 3 Ni and 3 Pd, and corners with 8 Hf, 5 Ni and 3 Pd. Through its 4 As, Ni1 shares edges with 3 Hf, 1 Ti and 2 Ni, and corners with 3 Hf, 3 Ti, 2 Ni (Ni–As–Ni 108°) and 6 Pd. Through its 4 As, Ni2 shares edges with 3 Hf, 2 Ti and 2 Ni, and corners with 3 Hf, 2 Ti, 2 Ni (Ni–As–Ni 105°) and 6 Pd. Through its 4 As, Pd1 shares edges with 3 Hf, 1 Ti and 2 Pd, and corners with 5 Hf, 3 Ti, 6 Ni and 2 Pd (Pd–As–Pd 96°). Through its 4 As, Pd2 shares edges with 3 Hf, 2 Ti and 2 Pd, and corners with 5 Hf, 6 Ni and 2 Pd (Pd–As–Pd 98°).", "No lower state came from starting with parallel or opposed spins.", "It has no gap, as the valence and conduction bands overlap, by at least 0.19 eV.", "With spin–orbit coupling it has no gap, as the valence and conduction bands overlap by at least 0.16 eV. Without it there is none, as they overlap by at least 0.19 eV. The two overlaps come from different k-points, so a change in them needn't all be the coupling's.", "Its bands, in r²SCAN, touch or overlap only slightly, and that functional can close a real gap."]}, "run_times": {"relaxation_and_ground_state": ["The learned potential PET-OMat, first guess at the structure, which DFT may not use (11 atoms): 10 s on 4 vCPUs (AMD EPYC).", "r²SCAN single point, 4 runs (11 atoms): from 22 s (192 k-points, light settings) to 37 s (180 k-points, light settings) on 4 vCPUs (AMD EPYC), summing to 2.0 min.", "r²SCAN single point, 8 runs: from 17 s (11 atoms, 192 k-points, spin-polarised, light settings) to 77 s (22 atoms, 96 k-points, spin-polarised, light settings) on 16 vCPUs, summing to 5.4 min.", "r²SCAN relaxation (11 atoms, 210 k-points, 6 steps): 31 s on 16 vCPUs (AMD EPYC).", "r²SCAN single point with band energies, 3 runs (11 atoms, 240 k-points): from 23 s (bands at 44 k-points) to 68 s (bands at 1,147 k-points) on 16 vCPUs (AMD EPYC), summing to 2.2 min.", "r²SCAN single point with band energies (11 atoms, 240 k-points, bands at 10 k-points): 54 s on 4 vCPUs (AMD EPYC).", "r²SCAN single point with density of states (11 atoms, 96 k-points, 768-point k-mesh for the density of states): 25 s on 16 vCPUs (AMD EPYC).", "r²SCAN+SOC single point with density of states (11 atoms, 96 k-points, 768-point k-mesh for the density of states): 1.7 min on 16 vCPUs (AMD EPYC).", "r²SCAN+SOC single point with band energies (11 atoms, 96 k-points, bands at 16 k-points): 43 s on 16 vCPUs (AMD EPYC).", "Together these used 3.1 vCPU-hours."]}}